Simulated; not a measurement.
{"formula": "Ba5Bi3O", "space_group": "I4/mcm", "property": "band gap and magnetic moments under pressure", "method": {"name": "r²SCAN+rVV10, from cells of slightly less and more volume with the shape and atoms relaxed, at 0 K", "program": "dft", "known_error": "In our tests of r²SCAN on nine mostly stiff crystals without moments, the gap's dE/d ln V was on average 1.0 eV from the measured one and its dE/dP 7 meV per GPa, though a soft crystal's error per GPa can be many times that, and those tests say nothing of a magnet's slopes."}, "notes": ["The remaining notes are on the crystal's structure and ground state.", "The ground state's band edges weren't searched for again with spin–orbit coupling, so its gap with that may be too wide. The ground state's two gaps alone don't show whether spin–orbit coupling has inverted the bands.", "Without spin–orbit coupling, the gap in r²SCAN+rVV10 of a compound of Pb, Bi or Po can be far wider than the real one, as it is in PbTe and Bi₂Te₃.", "With spin–orbit coupling a gap in r²SCAN+rVV10 is usually too narrow, unless the bands are inverted, so it needn't be nearer the real one than the gap without.", "r²SCAN+rVV10 can choose the wrong magnetic order, or give one to a crystal that really has none."], "caution": "Some of these results are doubtful; see the notes after them.", "values": {"gap_slope_with_pressure_meV_per_GPa": -7.6, "gap_slope_with_log_volume_eV": 0.22, "least_direct_gap_slope_with_log_volume_eV": 0.22, "log_moment_slope_with_log_volume": 0.35, "hydrostatic_bulk_modulus_GPa": 28.8}, "structure": {"cell": {"a": 9.3, "c": 15.952}, "sites": [["Ba", "4c", 0, 0, 0], ["Ba", "16l", 0.1508, 0.6508, 0.1538], ["Bi", "4a", 0, 0, 0.25], ["Bi", "8h", 0.3625, 0.8625, 0], ["O", "4b", 0, 0.5, 0.25]], "relaxed_in": "r²SCAN+rVV10", "starting_structure": "a calculated one from the Alexandria database"}, "ground_state": {"method": "r²SCAN+rVV10", "program": "dft", "energy_above_hull_meV_per_atom": 4, "band_gap_eV": 0.36, "band_gap_with_spin_orbit_eV": 0.14, "magnetic_order": "antiferromagnetic"}, "notes_on_the_results": {"notes": ["With 1% less and more volume (steps of 0.01 in ln V), and the shape and atoms relaxed, in the same magnetic order, the pressure changes by +0.29 and −0.28 GPa, which is a bulk modulus of 28.8 GPa. Each 1% of volume changes a by 0.33% and c by 0.34%.", "The r²SCAN+rVV10 gap changes by −2 meV when squeezed and by +2 meV when stretched, so dE/d ln V is 0.22 eV and dE/dP is −7.6 meV per GPa.", "The gap stays direct, so the least direct gap has nearly the same slope.", "The integral of the spin density's size, which is 0.11 μB per atom, changes by −0.36% when squeezed and by +0.35% when stretched, so d ln m/d ln V is 0.35.", "A slope of under 1 eV in the volume is within the method's error, so even its sign is unsure.", "Spin–orbit coupling more than halves the gap in r²SCAN+rVV10, so these values, which leave it out, may be far off."]}, "run_times": {"this_property": ["r²SCAN+rVV10 relaxation in a fixed cell, 6 runs (36 atoms, 32 k-points, spin-polarised): from 43 s (1 step) to 2.1 min (4 steps) on 16 vCPUs (AMD EPYC), summing to 8.3 min.", "r²SCAN+rVV10 single point with band energies, 3 runs (36 atoms, 32 k-points, bands at 13 k-points, spin-polarised): 45 to 57 s each on 16 vCPUs (AMD EPYC), summing to 2.5 min.", "Together these used 2.9 vCPU-hours."]}}